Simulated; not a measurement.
{"formula": "MgTi2O2(PO4)2", "space_group": "Fdd2", "property": "band gap", "method": {"name": "HSE06, without phonons or spin–orbit coupling, but for the values that name the coupling", "program": "dft"}, "notes": ["Coordinates of k are in the reciprocal axes of the conventional cell."], "caution": "The crystal's structure or ground state is in some doubt; see the notes after the results.", "structure": {"cell": {"a": 10.992, "b": 17.492, "c": 7.373}, "sites": [["Mg", "8a", 0, 0, 0], ["Ti", "16b", 0.1217, 0.1588, 0.5878], ["P", "16b", 0.0113, 0.188, 0.0008], ["O", "16b", 0.0105, 0.1019, 0.4744], ["O", "16b", 0.0191, 0.3863, 0.6044], ["O", "16b", 0.0278, 0.166, 0.8011], ["O", "16b", 0.1052, 0.2583, 0.4963], ["O", "16b", 0.1151, 0.2325, 0.0789]], "relaxed_in": "r²SCAN", "starting_structure": "a calculated one from the Alexandria database"}, "values": {"band_gap_eV": 4.68, "gap_type": "direct", "valence_top_at": "zone-boundary point k = (0.5, 0.5, 0.5)", "conduction_bottom_at": "zone-boundary point k = (0.5, 0.5, 0.5)", "least_direct_gap_eV": 4.68, "band_gap_with_spin_orbit_eV": 4.67}, "measured": ["Measured on MgTi2(PO5)2 (P21/c): band gap 3.37 eV (powder, diffuse reflectance)."], "ground_state": {"method": "r²SCAN", "program": "dft", "energy_above_hull_meV_per_atom": 91, "band_gap_eV": 3.45, "magnetic_order": "none"}, "notes_on_the_results": {"notes": ["The gap with spin–orbit coupling is HSE06's, less the 0.01 eV that the coupling takes from the gap in r²SCAN on this structure.", "The remaining notes are on the crystal's structure and ground state.", "The crystal lies 91 meV per atom above another structure of this formula, one from the Materials Project in space group P2_1/c."], "on_the_method": {"known_error": "In our tests on 35 oxides of early transition metals to which it gave over 4 eV, HSE06's gap was always wider than the measured one, mostly an edge of absorption, by 1.0 eV on average."}}, "run_times": {"this_property": ["HSE06 single point with band energies (30 atoms, 3×3×3 k-mesh, bands at 4 k-points): 44 s on 16 vCPUs (AMD EPYC).", "r²SCAN+SOC single point with band energies (30 atoms, 32 k-points, with a search for the band edges over many further k-points): 81 s on 16 vCPUs (AMD EPYC).", "Together these used 33 vCPU-minutes.", "Of these, the runs added for a study of the band edges with spin–orbit coupling (methods run: r²SCAN+SOC) used 22 vCPU-minutes.", "A calculation may also rest on runs that weren't added for it."]}}